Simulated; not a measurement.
{"formula": "K3V5S10", "space_group": "P1", "property": "a calculation that gave no result", "of": {"calculation": "a fit to the energies of spin orders", "settings": {"transition": "Curie"}}, "method": {"name": "a fit to the energies of spin orders, for the crystal as relaxed in r²SCAN", "program": "The DFT code for the ground state"}, "notes": ["The remaining notes are on the crystal's structure and ground state.", "r²SCAN can choose the wrong magnetic order, or give one to a crystal that really has none."], "caution": "The crystal's structure or ground state is in some doubt; see the notes after the results.", "structure": {"cell": {"a": 6.03, "b": 8.589, "c": 9.075, "alpha": 62.66, "beta": 70.16, "gamma": 76.33}, "sites": [["K", "1a", 0, 0, 0], ["K", "1a", 0.18, 0.9838, 0.3769], ["K", "1a", 0.6286, 0.9841, 0.7542], ["V", "1a", 0.132, 0.4894, 0.182], ["V", "1a", 0.3185, 0.4872, 0.7523], ["V", "1a", 0.5048, 0.4868, 0.3736], ["V", "1a", 0.6863, 0.4869, -0.009], ["V", "1a", 0.8801, 0.4815, 0.5626], ["S", "1a", 0.0677, 0.3253, 0.0418], ["S", "1a", 0.1486, 0.6713, 0.3022], ["S", "1a", 0.2453, 0.3066, 0.6428], ["S", "1a", 0.3469, 0.6668, 0.8967], ["S", "1a", 0.4699, 0.295, 0.2549], ["S", "1a", 0.5493, 0.6775, 0.4901], ["S", "1a", 0.6492, 0.3062, 0.8484], ["S", "1a", 0.7592, 0.6654, 0.1013], ["S", "1a", 0.863, 0.3012, 0.4418], ["S", "1a", 0.94, 0.6479, 0.7031]], "relaxed_in": "r²SCAN", "starting_structure": "a calculated one from the Alexandria database"}, "ground_state": {"method": "r²SCAN", "program": "dft", "energy_above_hull_meV_per_atom": 19, "magnetic_order": "ferromagnetic", "kind_of_order_is_decided_in_this_method": false}, "notes_on_the_results": {"notes": ["The calculation in r²SCAN gave no ordering temperature. The couplings were to be fitted to the energies of collinear orders. 13 runs were made, in cells of up to 18 atoms, of which 7 are left out, for moments that changed their sizes or directions. The k-meshes have 60 points. That leaves too few to fix the couplings, so there are no values. Spins that turn over or change size with their order don't follow a Heisenberg model.", "The remaining notes are on the crystal's structure and ground state.", "The magnetic order is undecided, since the lowest states are too close to rank with confidence.", "Calculated moments can open a gap as narrow as this crystal's in one that is really a metal, as r²SCAN's do in TaSe₂, though a real gap may also be wider."]}, "run_times": {"this_calculation": ["r²SCAN single point, 13 runs (18 atoms, 60 k-points, spin-polarised): 38 s to 1.8 min each on 16 vCPUs (Intel Xeon), summing to 13 min."]}}